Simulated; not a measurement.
{"reaction": "ReI2 → ReI + I", "what": "Loss of I from rhenium diiodide as a radical, in the gas", "about": "Each species is calculated as one uncharged molecule in vacuum, in its lowest form found, whatever its form in a real solid, liquid or vapour. Molecules are chosen to fill series, and some have never been made.", "series": ["Loss of I from MI2 as a radical, in the gas", "Loss of X from ReX2 as a radical, in the gas", "Loss of I from ReIₙ as a radical, in the gas"], "method": {"program": "The DFT code, in Gaussian basis sets, with all electrons and scalar relativity (X2C).", "structures": "Shapes, conformers and spins were searched with the learned potential OrbMol-v2. The lowest few of each spin were then relaxed in PBE0-D3(BJ), which also gave the harmonic vibrations. That used x2c-TZVPPall on C and H, and the energies' basis on other atoms.", "energies": "Single points on those structures, each with a search for lower electronic states, in x2c-TZVPPall (quadruple zeta from K on) with added diffuse functions, and with no counterpoise correction. Open shells are unrestricted, and so is a singlet where that lowers it. Each species has the spin that is lowest in ωB97M-V, which is the main method. ωB97M(2) is a double hybrid. Its second-order term can fail badly for a partly filled d shell, above all in the first row.", "CCSD(T)": "On restricted Hartree–Fock orbitals, in x2c-TZVPPall, plus MP2's change on going to x2c-QZVPPall with added diffuse functions. Hf to Hg instead have cc-pwCVTZ-PP and cc-pwCVQZ-PP, with core potentials. The valence is correlated, with any shells just under it, and the rest is frozen. It isn't extrapolated to a complete basis.", "thermal_terms": "An ideal gas at 1 bar, of rigid rotors with PBE0-D3(BJ)'s unscaled harmonic vibrations. The entropy of modes under about 100 cm⁻¹ is damped by Grimme's formula. Only one conformer counts, so entropies and free energies of floppy molecules are rough. All the methods share these terms, and the spin–orbit shift.", "charges_and_bond_orders": "Intrinsic charges and spin populations come from the DFT code's own form of intrinsic atomic orbitals, and bond orders are Wiberg–Mayer indices in similar orbitals.", "spin_orbit_coupling": "Its shift is that of self-consistent two-component PBE0, in a triple-zeta basis with spin–orbit core potentials on heavy atoms. A light degenerate radical has its first-order lowering instead, and a free F, Cl or Br atom has its hydride's shift plus that lowering (an atom's from the DFT code's built-in PBE atom)."}, "check_against_measurements": "On 30 measured transition metals' bond enthalpies (nearly all to F, Cl or methyl, and none of them to Zr or Hf), ωB97M-V is off by a mean of 18 kJ/mol (4.8%), and passes the marks that were set beforehand. Its changes between like molecules are 23% off, and 47 of the 49 clear ones have the right sign. The other methods' mean errors are PBE0-D3(BJ) 3.7%, r²SCAN-D4 6.2%, ωB97M(2) 5.3%, CCSD(T) 3.8% on 25. CCSD(T)'s leaves out 1 case with a free Cu atom or opposed spins, withheld by a rule made after this check showed that such values can be far off.", "check_of_the_search": "Of 139 random reactions that were searched again, with 2.5 times the effort and other random starts, 0 of 263 species and 2 of 32 saddles came out over 4 kJ/mol lower. The largest fall in a barrier was 41 kJ/mol (13%). The reaction enthalpies moved by a mean of 0.1 kJ/mol (0.04%). That leaves out 1 whose repeat hadn't ended.", "doubts": ["Some of these results are doubtful; see the notes after them."], "products_less_reactants": {"enthalpy_at_298_K_kJ_per_mol": {"ωB97M-V": 316.9, "PBE0-D3(BJ)": 329.1, "r²SCAN-D4": 327.3, "ωB97M(2)": 327.1, "CCSD(T)": 319.8}, "agreement": "The 5 values agree on its sign. They span 12 kJ/mol, or 4% of ωB97M-V's.", "its_parts_kJ_per_mol": {"ωB97M-V electronic energy": 347.3, "spin–orbit shift": -28.9, "PBE0-D3(BJ) zero-point energy": -1.7, "heating to 298 K": 0.2}, "PBE0-D3(BJ)_entropy_at_298_K_J_per_mol_K": 132, "ωB97M-V_Gibbs_energy_at_1_bar_kJ_per_mol": {"298 K": 278, "500 K": 249, "700 K": 220}, "D3(BJ)_dispersion's_part_of_PBE0's_value_kJ_per_mol": 5.8}, "the_broken_bond_in_PBE0-D3(BJ)": {"ligand": "I", "distances_Å": {"Re–I": 2.604}, "bond_order": 0.83, "relaxed_force_constant_N_per_m": 183, "ligand's_intrinsic_charge_e": -0.4, "ligand's_Bader_charge_e": -0.42, "electronic_energy_to_part_the_unrelaxed_fragments_kJ_per_mol": 361, "their_relaxation_afterwards_kJ_per_mol": {"the rest": -3, "the ligand": 0}}, "ceilings_on_the_rate": {"method": "A rough ceiling, as no path was searched: the equilibrium constant, times the rate at which the two products would rejoin if every collision of hard spheres 5 Å across did so, and at most kT/h. A barrier to rejoining, a change of spin or the need to line up makes the real rate lower, perhaps by powers of ten. It's the forward rate alone, in the high-pressure limit, so a small molecule at a reactor's pressure can be far slower, and a surface far faster. The rates aren't checked against measurements, and an error of 10 kJ/mol changes one 8-fold at 300 °C. The methods share their entropies, whose error can be tenfold too, and isn't in the spread.", "200 °C": {"log10_of_the_rate_per_s": {"ωB97M-V": -18.3, "PBE0-D3(BJ)": -19.7, "r²SCAN-D4": -19.5, "ωB97M(2)": -19.4, "CCSD(T)": -18.6}, "spread_across_methods_in_powers_of_ten": 1.4, "in_ωB97M-V": {"set_by": "the products' parting", "ΔH_kJ_per_mol": 316, "log10_of_the_prefactor_of_exp(−ΔH/RT)_per_s": 16.6}}, "300 °C": {"log10_of_the_rate_per_s": {"ωB97M-V": -12.2, "PBE0-D3(BJ)": -13.3, "r²SCAN-D4": -13.1, "ωB97M(2)": -13.1, "CCSD(T)": -12.4}, "spread_across_methods_in_powers_of_ten": 1.1, "in_ωB97M-V": {"set_by": "the products' parting", "ΔH_kJ_per_mol": 316, "log10_of_the_prefactor_of_exp(−ΔH/RT)_per_s": 16.6}}, "400 °C": {"log10_of_the_rate_per_s": {"ωB97M-V": -7.9, "PBE0-D3(BJ)": -8.8, "r²SCAN-D4": -8.7, "ωB97M(2)": -8.7, "CCSD(T)": -8.1}, "spread_across_methods_in_powers_of_ten": 1.0, "in_ωB97M-V": {"set_by": "the products' parting", "ΔH_kJ_per_mol": 315, "log10_of_the_prefactor_of_exp(−ΔH/RT)_per_s": 16.6}}}, "species": [{"species": "ReI2", "name": "rhenium diiodide", "formula": "I2Re", "spin": "sextet", "⟨S²⟩_in_ωB97M-V": 8.765, "spins_tried": ["doublet", "quartet", "sextet"], "starts_relaxed": {"by the learned potential": 26, "by DFT, until clearly higher": 9}, "in_PBE0-D3(BJ)": {"bonds_to_the_centre": [{"ligand": "I", "count": 2, "distances_Å": {"Re–I": 2.604}, "bond_order": 0.83, "relaxed_force_constant_N_per_m": 183, "ligand's_intrinsic_charge_e": -0.4}], "angles_degrees": {"I–Re–I": [180]}, "centre's_charge_e": {"intrinsic": 0.79, "Bader": 0.84}, "centre's_intrinsic_spin_population": 4.72, "dipole_moment_D": 0.0, "highest_filled_level_eV": -6.85, "orbital_gap_eV": 3.27, "zero_point_energy_kJ_per_mol": 2.7, "entropy_at_298_K_J_per_mol_K": 337, "strongest_harmonic_infrared_bands_[cm⁻¹,km/mol]": [[231, 52]], "atoms_Å": "Re 0.000 0.000 0.000; I 2.436 -0.220 0.893; I -2.435 0.221 -0.894"}}, {"species": "ReI", "name": "rhenium monoiodide", "formula": "IRe", "spin": "septet", "⟨S²⟩_in_ωB97M-V": 12.005, "spins_tried": ["singlet", "triplet", "quintet", "septet"], "electronic_energies_of_other_low_spins_over_this_one_kJ_per_mol": {"quintet": {"ωB97M-V": 2.2, "PBE0-D3(BJ)": 34.2, "r²SCAN-D4": 45.9, "ωB97M(2)": 20.9}}, "starts_relaxed": {"by the learned potential": 40, "by DFT, until clearly higher": 4}, "in_PBE0-D3(BJ)": {"bonds_to_the_centre": [{"ligand": "I", "count": 1, "distances_Å": {"Re–I": 2.688}, "bond_order": 0.81, "relaxed_force_constant_N_per_m": 131, "ligand's_intrinsic_charge_e": -0.6}], "centre's_charge_e": {"intrinsic": 0.6, "Bader": 0.48}, "centre's_intrinsic_spin_population": 5.6, "dipole_moment_D": 2.3, "highest_filled_level_eV": -5.68, "orbital_gap_eV": 2.54, "zero_point_energy_kJ_per_mol": 1.0, "entropy_at_298_K_J_per_mol_K": 288, "strongest_harmonic_infrared_bands_[cm⁻¹,km/mol]": [[171, 24]], "atoms_Å": "Re 0.000 0.000 0.000; I -1.639 -2.109 -0.300"}}, {"species": "I", "name": "iodine atom", "formula": "I", "smiles": "[I]", "spin": "doublet", "⟨S²⟩_in_ωB97M-V": 0.753}], "notes_on_the_results": {"doubts": ["In ωB97M-V the quintet of ReI is only 2 kJ/mol higher, which is too little to be sure of its spin."]}, "run_times": ["search over shapes, conformers and spins, with the learned potential OrbMol-v2, 2 runs (2 to 3 atoms): 14 to 27 s each on 4 vCPUs (AMD EPYC, Intel Xeon).", "PBE0-D3(BJ) relaxations and vibrations, in the DFT code, 3 runs (1 to 3 atoms): 6 to 4,473 s each on 4 vCPUs (AMD EPYC).", "single points in four functionals, with PBE0's charges and bond orders, in the DFT code, 4 runs (1 to 3 atoms): 7 to 239 s each on 4 vCPUs (AMD EPYC).", "PBE0 single points without and with spin–orbit coupling, in the DFT code, 3 runs (1 to 3 atoms): 4 to 44 s each on 4 vCPUs (AMD EPYC).", "CCSD(T) in a triple-zeta basis, and MP2 in a quadruple-zeta one, in the DFT code (3 atoms): 49 s on 16 vCPUs (AMD EPYC).", "CCSD(T) in a triple-zeta basis, and MP2 in a quadruple-zeta one, in the DFT code (2 atoms): 30 s on 8 vCPUs (AMD EPYC).", "CCSD(T) in a triple-zeta basis, and MP2 in a quadruple-zeta one, in the DFT code (1 atoms): 5 s on 4 vCPUs (AMD EPYC).", "PBE0-D3(BJ) single points of the two unrelaxed fragments, in the DFT code (2 atoms): 16 s on 4 vCPUs (AMD EPYC)."]}